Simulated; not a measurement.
{"formula": "Pd6PtCu5", "space_group": "P2/m", "property": "optical response and colour of a metal", "method": {"name": "r²SCAN", "program": "dft", "known_error": "In our tests on 21 metals, its reflectance near 633 nm missed the measured one by 4 percentage points in the median, but by 19 to 28 in copper, TiN and AuAl₂, and in an earlier test by 38 in VN."}, "notes": ["The spectrum is that of independent particles, without local fields or spin–orbit coupling. The free electrons' damping isn't calculated, but taken as 0.1 eV. The transitions between bands are smeared by 0.1 eV, and their lifetimes, which would smooth peaks and dips, are left out.", "A reflectance is a flat surface's at normal incidence, and the colour is that of its mirror reflection in daylight. They and ε are means over polarisations. The film is free-standing and has that mean ε, and the sunlight is AM1.5G. The sphere is far smaller than the wavelength, and a value for a range is a mean over photon energy.", "r²SCAN puts the filled d bands of Cu too high, so any transitions from them begin too low, in a true metal by some tenths of an eV.", "The lowest plasmon is taken as the first energy at which ε₁ rises through zero with an ε₂ under 2, or under 5 if that zero is sharp."], "values": {"unscreened_plasma_energy_of_free_electrons_eV": 4.5, "least_unscreened_plasma_energy_over_polarisations_eV": 3.62, "polarisation_of_plasmon_and_onset": "in the direction in which the crystal conducts best", "lowest_plasmon_eV": null, "interband_onset_eV": null, "reflectance_percent": {"450 nm": 57, "550 nm": 64, "633 nm": 68, "650 nm": 69}, "permittivity_at_633_nm": {"ε1": -12, "ε2": 18}, "interband_ε2": {"0.5 eV": 122, "0.75 eV": 60, "1 eV": 43, "1.25 eV": 33, "1.5 eV": 26, "2 eV": 17, "3 eV": 10, "5 eV": 5.9}, "plasmonic_quality_−ε1/ε2_at_633_nm": 0.7, "colour_CIELAB": {"L*": 84, "a*": 1, "b*": 6, "C*": 6}, "sunlight_absorbed_by_an_opaque_piece_percent": 30, "daylight_through_a_10_nm_film_percent": 26, "width_of_hyperbolic_range_eV": 0.0, "absorption_of_a_small_sphere_in_water_um2_per_um3": {"400 to 700 nm": 19, "700 to 1350 nm": 3.7}, "mean_interband_ε2_from_800_to_2500_nm": 51}, "structure": {"cell": {"a": 4.587, "b": 5.433, "c": 6.565, "beta": 92.4}, "sites": [["Pd", "2i", 0, 0.2543, 0], ["Pd", "4o", 0.3194, 0.2521, 0.6595], ["Pt", "1d", 0.5, 0, 0], ["Cu", "1e", 0.5, 0.5, 0], ["Cu", "2m", 0.177, 0, 0.3307], ["Cu", "2n", 0.1759, 0.5, 0.3303]], "relaxed_in": "r²SCAN", "starting_structure": "a calculated one from the Alexandria database"}, "ground_state": {"method": "r²SCAN", "program": "dft", "energy_above_hull_meV_per_atom": 20, "magnetic_order": "none"}, "notes_on_the_results": {"notes": ["The free electrons' plasma energy is 4.50 eV (5.1 at 21° from c, 4.6 along b and 3.6 at 23° from a). The plasmon is given for light polarised in the direction in which the crystal conducts best. That polarisation's ε₁ first rises through zero at 7.57 eV, but with an ε₂ of 2.6 that is too damped to count as a plasmon. With such a loss a zero counts only if its width is under a fifth of its energy, and this one's width is 5.59 eV. That polarisation has no plasmon up to 24 eV.", "For light polarised in the direction in which the crystal conducts best, the ε₂ of the transitions between bands is already over 1 at 0.3 eV, the lowest energy that is looked at, so no onset is given.", "At 633 nm, depending on the polarisation, the reflectance runs from 67 to 69%, a contrast of 3 points by the unrounded values.", "The absorption of a small sphere of it in water has no strong, clear peak between 0.5 and 5 eV, but rises to 81 μm² per μm³ by 5 eV. The sphere's plasmon needs ε₁ near −3.5 and a small ε₂.", "From 7.52 eV to 7.57 eV, ε₁ is negative for one polarisation and positive for another. But to count as hyperbolic it has to be larger in size than ε₂ in both, and no such range is 0.05 eV wide. Within that stretch it comes nearest at 7.55 eV, where ε is −0.02 + 2.6i at 38° from c and 0.03 + 2.6i at 40° from a."]}, "run_times": {"this_property": ["r²SCAN single point with independent-particle optics (12 atoms, 350 k-points, 175-point k-mesh for the optics, 201 bands, k·p interpolation between the k-points): 80 s on 16 vCPUs (AMD EPYC)."]}}